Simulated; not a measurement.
{"formula": "C6H13ClN2", "space_group": "Cmc2_1", "property": "spin–orbit splittings at the band edges", "method": {"name": "r²SCAN with spin–orbit coupling", "program": "dft", "known_error": "In our tests on 11 semiconductors with no atom heavier than tellurium, r²SCAN's split-off energies were typically 5% under the measured ones (in Carrier and Wei, arXiv:cond-mat/0403409), while its gaps are usually too narrow, and its spin splittings have had only one test against measurement (Sakano et al., arXiv:1205.3005)."}, "notes": ["The bands, and so the gap, were made self-consistent with spin–orbit coupling, with no atom moved.", "Coordinates of k are in the reciprocal axes of the conventional cell.", "The remaining notes are on the crystal's structure and ground state.", "In a crystal of molecules, the gap in r²SCAN+rVV10 was typically 35 to 45% narrower than by G₀W₀ in our tests."], "structure": {"cell": {"a": 7.064, "b": 10.1, "c": 9.806}, "sites": [["C", "4a", 0, 0.0377, 0], ["C", "4a", 0, 0.1675, 0.0832], ["C", "8b", 0.1682, 0.1409, 0.8168], ["C", "8b", 0.174, 0.2724, 0.897], ["H", "4a", 0, 0.3716, 0.0341], ["H", "8b", 0.1265, 0.0189, 0.5252], ["H", "8b", 0.1267, 0.1765, 0.1456], ["H", "8b", 0.172, 0.3591, 0.8307], ["H", "8b", 0.1627, 0.1607, 0.7075], ["H", "8b", 0.205, 0.2242, 0.4659], ["H", "8b", 0.2053, 0.4172, 0.3387], ["N", "4a", 0, 0.0634, 0.8527], ["N", "4a", 0, 0.2793, 0.9837], ["Cl", "4a", 0, 0.4392, 0.5964]], "relaxed_in": "r²SCAN+rVV10", "starting_structure": "a measured one from the Crystallography Open Database"}, "values": {"r²SCAN_gap_without_the_coupling_eV": 5.22, "r²SCAN_gap_with_the_coupling_eV": 5.22, "valence_top_at": "near k = (0, 0.42, 0)", "conduction_bottom_at": "near k = (0, 0.42, 0)", "valence_spin_splitting_meV": 7, "conduction_spin_splitting_meV": 0}, "ground_state": {"method": "r²SCAN+rVV10", "program": "dft", "energy_above_hull_meV_per_atom": 156, "magnetic_order": "none"}, "notes_on_the_results": {"notes": ["Without the coupling, neither edge is a threefold level that lies clear of the other bands, so no split-off energy is given.", "Spins at the valence edge: the band's two branches lie 6.5 meV apart. The edge is a valley away from the k-points at which time reversal makes them meet, so it has no linear coefficient.", "Spins at the conduction edge: the band's two branches lie within 1 meV of each other. The edge is a valley away from the k-points at which time reversal makes them meet, so it has no linear coefficient.", "The remaining notes are on the crystal's structure and ground state.", "Its volume ends 8% smaller than in the measured structure from which it began. The calculation leaves out thermal and zero-point expansion."]}, "run_times": {"this_property": ["r²SCAN single point (44 atoms, 32 k-points): 15 s on 4 vCPUs (Intel Xeon).", "r²SCAN single point (44 atoms, 108 k-points): 9 s on 16 vCPUs (AMD EPYC).", "r²SCAN single point with band energies, 2 runs (44 atoms, 32 k-points): 7 s (bands at 9 k-points) and 12 s (bands at 55 k-points) on 16 vCPUs (AMD EPYC).", "r²SCAN+SOC single point with band energies (44 atoms, 32 k-points, with a search for the band edges over many further k-points): 38 s on 16 vCPUs (AMD EPYC).", "Together these used 19 vCPU-minutes."]}}